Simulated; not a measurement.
{"formula": "Mn(BH4)2", "space_group": "I4_1/acd", "property": "effective masses", "method": {"name": "r²SCAN without spin–orbit coupling or phonons, as the bare bands' conductivity masses, averaged over each edge's carriers at 300 K", "program": "The DFT code and BoltzTraP2 26.3.1", "known_error": "We have no test on magnets or on bands as narrow as its holes', whose masses depend strongly on the functional, and whose real carriers often hop as small polarons."}, "notes": ["A carrier's mass is the harmonic mean over directions.", "The distance to the next band is the least at one k-point, among the states within 0.1 eV of the edge.", "The moments are held in their order, which a real crystal may have lost at 300 K. Another order, even of nearly the same energy, can halve or double a heavy mass.", "The remaining notes are on the crystal's structure and ground state.", "r²SCAN can choose the wrong magnetic order, or give one to a crystal that really has none."], "caution": "The crystal's structure or ground state is in some doubt; see the notes after the results.", "structure": {"origin_choice": 2, "cell": {"a": 7.661, "c": 12.021}, "sites": [["Mn", "8a", 0, 0.25, 0.375], ["B", "16e", 0.0209, 0, 0.25], ["H", "32g", 0.0748, 0.0073, 0.8317], ["H", "32g", 0.1149, 0.1275, 0.2376]], "relaxed_in": "r²SCAN", "starting_structure": "a calculated one from the Materials Project"}, "values": {"electron_mass_mₑ": 2.7, "electron_masses_by_direction_mₑ": {"in the ab plane": 3.0, "along c": 2.2}, "electron_density_of_states_mass_mₑ": 2.4, "effective_density_of_conduction_states_at_300_K_per_cm3": 9.1e+19, "conduction_bottom_at": "Γ", "distance_to_the_next_conduction_band_of_its_spin_eV": 0.34, "hole_mass_mₑ": 7.3, "hole_masses_by_direction_mₑ": {"in the ab plane": 7.8, "along c": 6.3}, "hole_density_of_states_mass_mₑ": 5.3, "effective_density_of_valence_states_at_300_K_per_cm3": 3.1e+20, "valence_top_at": "Γ", "distance_to_the_next_valence_band_of_its_spin_eV": 0.0}, "ground_state": {"method": "r²SCAN", "program": "dft", "energy_above_hull_meV_per_atom": 0, "magnetic_order": "antiferromagnetic"}, "notes_on_the_results": {"notes": ["The remaining notes are on the crystal's structure and ground state.", "The crystal's relaxation began in space group Fddd with 44 atoms in the primitive cell, and ended within 0.03 Å of the higher symmetry of space group I4_1/acd.", "Without a U, the gap in r²SCAN of a compound with moments on an open d shell can be several times too narrow."]}, "run_times": {"this_property": ["r²SCAN single point with band energies, 5 runs (44 atoms, 5×5×5 k-mesh, spin-polarised): from 18 s (bands at 41 k-points) to 41 s (bands at 320 k-points) on 16 vCPUs (AMD EPYC), summing to 2.5 min.", "BoltzTraP2, band interpolation and Boltzmann transport (44 atoms, 22 bands, 343 irreducible k-points): 8 s on 4 vCPUs (AMD EPYC).", "Together these used 40 vCPU-minutes."]}}